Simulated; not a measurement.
{"formula": "Rb2NiNp3O12", "space_group": "R-3m", "property": "relaxed structure and formation energy", "method": {"name": "r²SCAN", "program": "dft", "known_error": "On compounds of Pa to Cm in our tests, with or without rVV10, it missed over 50 measured formation enthalpies by 0.07 to 0.08 eV per atom and 147 volumes by 2.2% on average."}, "notes": ["A learned potential took the relaxation's first steps, and DFT finished it. No distortion of lower symmetry was looked for, except any that an order of spins or orbitals brings, so the crystal may be unstable against one.", "The values with spin–orbit coupling rest on a further run, with no atom moved and the spins started along c. All the others leave it out. With Pa to Cm we haven't tested the coupling's effect on the formation energy against measurement, and it can differ much between functionals and between programs.", "The hull is built from a list of measured and predicted phases of these elements, in the same method. Most of those were relaxed by a learned potential and then loosely by DFT, which in a few left the potential's cell as it was.", "In our tests the cohesive energies of 22 transition metals missed by 0.4 eV per atom on average, and a compound carries its elements' errors in proportion.", "In our tests the cohesive energies of Th to Cm missed by up to 1 eV per atom.", "A label such as O1 counts that element's sites, in the structure's order.", "Our list of phases has no other structure of this formula, so none was compared.", "A partly filled 5f shell has several states in r²SCAN, and a calculation can end in one that is up to 0.1 eV per atom above the lowest, with another gap and another ranking of the magnetic orders.", "The moments on neptunium are the spins alone, without the orbital moment, which opposes the spin and is usually as large or larger. The real moments on neptunium, and their order, may be quite different, or they may vanish.", "Neptunium has no stable isotope, so this crystal is radioactive.", "Its two gaps alone don't show whether spin–orbit coupling has inverted the bands.", "With spin–orbit coupling a gap in r²SCAN is usually too narrow, unless the bands are inverted, so it needn't be nearer the real one than the gap without.", "r²SCAN can choose the wrong magnetic order, or give one to a crystal that really has none."], "caution": "Some of these results are doubtful; see the notes after them.", "values": {"formation_energy_eV_per_atom": -2.518, "energy_above_hull_meV_per_atom": 51, "cohesive_energy_eV_per_atom": 5.48, "band_gap_eV": 0.62, "gap_is_direct": true, "least_direct_gap_eV": 0.62, "density_g_per_cm3": 6.16, "volume_Å3_per_atom": 16.97, "magnetic_order": "ferromagnetic", "kind_of_order_is_decided_in_this_method": true, "net_moment_μB_per_formula_unit": 3.0, "formation_energy_with_spin_orbit_eV_per_atom": -2.573, "band_gap_with_spin_orbit_eV": 0.39, "dimensions_of_bonding": 3, "is_polar": false, "nearest_neighbours_Å": {"Np–O": 1.87, "Ni–O": 2.0, "Rb–O": 3.25}, "neighbours": {"Rb": "9 O (3 at 3.25, 3 at 3.36 and 3 at 3.52 Å) [3 more O at 3.86 Å]", "Ni": "6 O at 2.00 Å [NiO₆ octahedron]", "Np": "6 O (2 at 1.87 and 4 at 2.12 Å, the nearest two 180° apart) [NpO₆ octahedron, uneven bonds]", "O1": "1 Np at 1.87 Å, 1 Ni at 2.00 Å and 1 Rb at 3.36 Å", "O2": "2 Np at 2.12 Å (136° apart) and 2 Rb at 3.25 and 3.52 Å"}, "shortest_distances_of_other_pairs_Å": {"Ni–Np": 3.65, "Np–Np": 3.92}, "lowest_mixture_of_other_formulas": [{"formula": "Rb2Np2O7", "space_group": "Imma", "share_of_atoms": 0.558, "formation_energy_eV_per_atom": -2.879, "structure_is_by_analogy": true}, {"formula": "NiNp3O10", "space_group": "P-1", "share_of_atoms": 0.304, "formation_energy_eV_per_atom": -2.736, "structure_is_by_analogy": true}, {"formula": "Rb2Ni7O14", "space_group": "P-1", "share_of_atoms": 0.111, "formation_energy_eV_per_atom": -1.158, "structure_is_by_analogy": true}, {"formula": "O2", "space_group": "C2/m", "share_of_atoms": 0.027, "formation_energy_eV_per_atom": -0.028, "structure_is_from": "the Materials Project"}], "energy_above_that_mixture_meV_per_atom": 51}, "structure": {"cell": {"a": 7.84, "c": 17.218}, "sites": [["Rb", "6c", 0, 0, 0.3726], ["Ni", "3a", 0, 0, 0], ["Np", "9d", 0.5, 0, 0.5], ["O", "18h", 0.1232, 0.8768, 0.9362], ["O", "18h", 0.1293, 0.8707, 0.1953]], "relaxed_in": "r²SCAN", "before_relaxation": {"source": "a calculated one from the Alexandria database", "space_group": "R-3m", "cell": {"a": 7.894, "c": 17.631}, "sites": [["Rb", "6c", 0, 0, 0.3739], ["Ni", "3a", 0, 0, 0], ["Np", "9d", 0.5, 0, 0.5], ["O", "18h", 0.1258, 0.8742, 0.9357], ["O", "18h", 0.1292, 0.8708, 0.1927]]}}, "notes_on_the_results": {"notes": ["Through its 6 O, Ni shares corners with 6 Np. Through its 6 O, Np shares corners with 2 Ni and 4 Np (Np–O–Np 136°). That count leaves out Rb.", "The formation energy is relative to bcc Rb, ferromagnetic fcc Ni, α-Np and O₂ molecules.", "A distortion to a lower symmetry strains the crystal by up to 0.6% and shifts atoms by up to 0.07 Å, which is averaged out in the structure that is given. Before that averaging, 2/3 of Np has 6 O (2 at 1.87, 2 at 2.06 and 2 at 2.12 Å) and 1/3 has 6 O (2 at 1.87 and 4 at 2.17 Å).", "The band gap is direct, at the zone-boundary point k = (0.5, 0, 0.5). Both edges of the gap belong to the majority spin. r²SCAN puts the filled 5f levels of neptunium too high and the empty ones too low, so the real gap may be much wider than r²SCAN's, as it was by 1.5 to 2 eV in our tests of three dioxides. Here k is in the reciprocal axes of the conventional cell."]}, "run_times": {"relaxation_and_ground_state": ["The learned potential PET-OMat, first guess at the structure, which DFT may not use (18 atoms): 12 s on 4 vCPUs (AMD EPYC).", "r²SCAN single point, 6 runs (18 atoms): from 46 s (3×3×3 k-mesh, spin-polarised) to 97 s (98 k-points, spin-polarised, light settings) on 4 vCPUs (Intel Xeon), summing to 7.0 min.", "r²SCAN single point, 41 runs (spin-polarised): from 10 s (18 atoms, 60 k-points, light settings) to 21 min (72 atoms, 64 k-points, light settings) on 16 vCPUs, summing to 75 min.", "r²SCAN single point (72 atoms, 64 k-points, spin-polarised, light settings): 4.5 min on 32 vCPUs (AMD EPYC).", "r²SCAN relaxation, 6 runs (spin-polarised): from 1.7 min (18 atoms, 5×5×5 k-mesh, 7 steps) to 54 min (72 atoms, 36 k-points, 7 steps) on 16 vCPUs, summing to 1.7 h.", "r²SCAN single point with band energies, 3 runs (18 atoms, spin-polarised): from 27 s (48 k-points, bands at 15 k-points) to 95 s (5×5×5 k-mesh, bands at 146 k-points) on 16 vCPUs, summing to 3.4 min.", "r²SCAN+SOC single point with band energies, 2 runs (18 atoms, 48 k-points): 4.1 min (bands at 15 k-points) and 18 min (with a search for the band edges over many further k-points) on 16 vCPUs (Intel Xeon).", "Together these used 57 vCPU-hours."]}}